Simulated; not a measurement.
{"material": "amorphous SiO₂/largely crystalline HfO₂ with an oxide layer of 50% Mo and 50% Pm", "family": "dipole layers between amorphous silica and largely crystalline hafnia", "design": {"dopant": "Mo", "codopant": "Pm", "share": 50}, "added_cations_1e14_per_cm2": {"Mo": 3.63, "Pm": 3.63}, "method": "Learned potentials made this structure. NEP89 quenched the two films, and PET-MAD relaxed them, and then, with every mass set to 25 u, melted the middle of the stack at 5000 K, held it at 3200 K for 4.5 ps, cooled it to 1400 K in 9 ps and then to 100 K, and relaxed it. r²SCAN in our DFT code at 500 eV (PAW, Γ point, dipole correction) then relaxed it for up to 12 steps, towards 0.12 eV/Å. Atoms tagged 0 stayed where the potentials put them, and those tagged 2 moved as one body. The undoped stacks' and crystalline oxides' values were calculated beforehand in our DFT code, with the same PAW files. A threshold shift is the vacuum step of a blank, which is the same stack with a layer of HfO₂, less this stack's. The learned potential is poor for open 4f shells, so it melted La in place of Pm, and only the DFT relaxation tells the two apart. There Pm is trivalent, with its 4f electrons held in the core, so their levels are left out of the gap.", "check_against_measurements": "This method missed its check: for six elements, differences between mean shifts were 0.32 V off, where 0.25 was allowed and predicting no change gives 0.44. That supports a large change's direction, and not its size. The other quantities are unchecked. No measured shift was compared for Mo. No measured shift was compared for Pm.", "limits": "There is no silicon channel, gate metal or fixed charge, and the layer was put at the interface by hand. The potentials have no explicit long-range electrostatics. PET-MAD's energies favour large dipoles more than r²SCAN's do, so it probably exaggerates differences between layers. The slab's free faces can set its gap. The melt's height is fixed by an assumed volume for each oxide, which the added thickness mostly repeats.", "note": "This is one small glass. Its step scatters from glass to glass by 0.6 to 1.2 V, depending on the layer, so only the mean of many is a prediction. A state's shares are as our DFT code divides it among the atoms, and another division would give other shares.", "caution": "Some of these results are doubtful; see the notes after them.", "zero_of_the_shifts": "The blank only adds HfO₂ to HfO₂, which should shift nothing, yet its vacuum step lies 0.26 ± 0.05 V from that of the stack with no layer, for an unknown cause. So the zero of these shifts is unsure by about that much, and those from the blank were mostly more negative than the measured ones.", "threshold_shift_of_all_cells_V": {"mean": -0.366, "standard_error": 0.074, "cells": 124, "mean_from_the_stack_with_no_layer": -0.095}, "r2SCAN": {"vacuum_step_hafnia_less_silica_eV": -1.438, "slab_gap_eV": 2.567, "highest_filled_state_shares": {"Si": 0.0, "O": 0.95, "Hf": 0.04, "Mo": 0.0, "Pm": 0.0}, "lowest_empty_state_shares": {"Si": 0.01, "O": 0.39, "Hf": 0.01, "Mo": 0.57, "Pm": 0.02}, "threshold_shift_V": -0.479, "largest_force_left_eV_per_angstrom": 0.104, "dopants": {"Mo": {"effective_coordination_number": 4.01, "oxygen_bond_angstrom": 1.786, "share_of_its_oxygens_on_Si": 0.06, "share_of_its_oxygens_on_Hf": 0.47}, "Pm": {"effective_coordination_number": 5.73, "oxygen_bond_angstrom": 2.367, "share_of_its_oxygens_on_Si": 0.14, "share_of_its_oxygens_on_Hf": 0.59}}, "Si_O_Si_bridges": 46, "oxygens_on_one_Si": 4, "O_O_bonds": 0}, "structure_from_the_learned_potentials": {"cell_angstrom": [10.5, 10.5, 30.0], "elements": "Si Si O O Si O Si O O O O O Si O O O Si O O O O Si O O Si O O O O O Si O O O O O O Si O O Si O O O Si O O O O O O Si O Si O O O Si O Si Si O Si Si Si Si Si O Si O Si O O O O Hf O Hf O O Hf O O Hf Hf Hf O Hf Hf O Hf O O O O O O O O Hf Hf O O O Hf Hf O Hf O O O O O Hf O O Hf Hf O O O Hf O O O O O Hf O O O Hf Hf O O O O Hf Hf Hf O O O O Mo Pm O O Mo Mo O Pm O O O O O O O O O O O O O Mo O O Pm Pm", "tags": "11101100101010010100111100111001100011101110011100100000011110100000011022212222111112112111122221212221221222112112221111211121112221221121212111111111111111111111111111", "positions_angstrom": [[10.486, 7.672, 11.339], [10.183, 4.682, 11.239], [9.523, 7.571, 10.021], [8.092, 8.083, 7.738], [0.211, 2.835, 9.029], [1.114, 8.772, 10.841], [3.524, 4.917, 7.764], [3.116, 3.634, 6.82], [3.165, 0.207, 10.724], [4.098, 6.416, 5.272], [4.073, 4.414, 11.976], [0.769, 2.7, 5.843], [2.036, 9.898, 11.579], [2.774, 8.664, 6.242], [2.64, 6.227, 7.405], [7.554, 1.605, 9.826], [5.498, 5.743, 5.904], [0.235, 4.281, 9.762], [1.29, 6.825, 5.316], [4.812, 10.078, 5.836], [7.561, 9.771, 11.241], [4.39, 5.24, 10.599], [0.438, 6.078, 11.625], [7.995, 0.183, 17.05], [6.309, 0.128, 6.03], [5.06, 5.32, 7.411], [5.482, 8.437, 12.397], [4.018, 6.808, 10.97], [3.493, 4.69, 9.371], [6.863, 2.955, 7.474], [2.055, 2.389, 6.799], [5.079, 1.568, 9.253], [3.883, 6.546, 13.546], [10.346, 6.828, 7.657], [1.585, 2.335, 8.357], [8.13, 5.674, 8.752], [2.905, 8.88, 12.587], [7.538, 0.911, 11.353], [5.365, 9.426, 9.987], [6.619, 6.899, 5.848], [10.416, 1.711, 11.732], [10.417, 1.684, 10.107], [6.985, 7.258, 10.6], [3.594, 10.123, 8.271], [2.75, 7.057, 6.011], [8.535, 5.006, 11.243], [5.968, 4.957, 10.26], [6.291, 1.34, 12.281], [6.418, 1.572, 5.271], [9.166, 7.465, 5.416], [8.928, 1.251, 12.145], [3.431, 10.082, 6.665], [10.021, 4.987, 5.906], [7.791, 7.989, 6.131], [2.642, 0.963, 6.301], [6.151, 4.342, 5.297], [6.517, 0.387, 7.615], [4.026, 7.697, 12.373], [1.063, 0.6, 12.21], [4.344, 0.132, 9.587], [4.526, 5.04, 13.412], [9.66, 3.036, 7.826], [7.402, 5.71, 10.245], [9.029, 7.041, 8.578], [10.364, 6.546, 6.046], [6.956, 3.012, 5.84], [6.589, 1.735, 8.501], [8.534, 3.008, 5.444], [9.867, 3.431, 6.251], [0.039, 3.332, 12.137], [6.374, 8.702, 11.037], [7.341, 9.453, 5.578], [6.01, 7.385, 24.723], [8.402, 9.134, 22.716], [3.202, 0.384, 24.67], [0.374, 0.214, 19.202], [5.68, 2.135, 22.912], [9.819, 0.381, 23.201], [6.009, 0.385, 24.723], [3.152, 9.135, 22.713], [8.136, 5.859, 17.41], [4.357, 7.448, 20.999], [8.878, 5.856, 14.643], [2.753, 2.076, 20.551], [8.534, 2.158, 20.563], [7.153, 9.134, 24.3], [6.847, 5.502, 18.969], [5.641, 2.218, 20.467], [4.568, 7.384, 23.196], [4.369, 0.687, 21.066], [7.857, 2.196, 17.245], [7.725, 3.192, 14.232], [4.194, 5.689, 18.966], [5.68, 5.634, 22.911], [3.152, 2.136, 22.714], [0.76, 0.381, 24.726], [3.152, 5.638, 22.714], [1.434, 1.912, 19.083], [8.45, 3.885, 24.675], [5.668, 7.23, 19.228], [1.905, 5.632, 24.301], [6.009, 3.886, 24.725], [0.43, 9.133, 22.913], [1.388, 8.911, 18.887], [7.154, 5.634, 24.301], [1.905, 2.132, 24.301], [9.591, 3.866, 21.013], [7.154, 2.133, 24.301], [0.76, 3.882, 24.729], [3.2, 3.884, 24.669], [6.587, 7.353, 17.293], [6.567, 9.178, 18.901], [8.401, 2.135, 22.717], [3.11, 5.52, 20.635], [6.958, 2.45, 18.919], [3.201, 7.385, 24.672], [9.817, 7.382, 23.201], [4.568, 3.885, 23.197], [9.658, 0.43, 21.012], [7.058, 3.669, 21.045], [6.179, 5.42, 13.227], [8.072, 5.434, 20.696], [0.429, 5.632, 22.914], [7.807, 8.666, 15.429], [9.442, 1.819, 18.733], [2.134, 3.154, 16.72], [0.429, 2.133, 22.916], [10.463, 7.445, 19.27], [9.339, 9.174, 19.15], [7.079, 0.666, 20.797], [0.761, 7.382, 24.726], [1.906, 9.131, 24.3], [9.817, 3.882, 23.202], [7.042, 7.372, 20.713], [8.45, 7.385, 24.676], [8.451, 0.383, 24.674], [1.838, 8.189, 16.135], [2.816, 8.842, 20.491], [4.569, 0.386, 23.198], [7.933, 9.287, 20.581], [5.68, 9.135, 22.91], [9.548, 7.359, 21.062], [8.401, 5.636, 22.716], [4.338, 3.771, 21.159], [6.884, 9.24, 16.86], [4.532, 3.924, 17.208], [4.16, 2.393, 19.06], [5.459, 9.881, 16.155], [7.428, 4.865, 14.448], [1.608, 1.605, 15.892], [3.825, 8.315, 18.556], [10.004, 8.108, 14.987], [8.851, 3.967, 17.021], [4.433, 3.926, 14.555], [1.49, 6.224, 18.13], [1.761, 7.136, 20.612], [0.304, 1.976, 14.859], [3.013, 1.029, 14.967], [6.627, 5.069, 16.028], [9.379, 5.631, 19.114], [3.739, 6.294, 16.439], [0.9, 0.399, 17.027], [1.849, 0.126, 20.697], [9.932, 8.158, 12.77], [6.088, 2.328, 16.313], [2.719, 7.329, 17.36], [1.873, 4.038, 20.365], [9.565, 7.237, 17.203], [0.435, 3.848, 18.48], [5.282, 1.556, 14.261]]}, "structure_after_r2SCAN": {"cell_angstrom": [10.5, 10.5, 30.0], "elements": "Si Si O O Si O Si O O O O O Si O O O Si O O O O Si O O Si O O O O O Si O O O O O O Si O O Si O O O Si O O O O O O Si O Si O O O Si O Si Si O Si Si Si Si Si O Si O Si O O O O Hf O Hf O O Hf O O Hf Hf Hf O Hf Hf O Hf O O O O O O O O Hf Hf O O O Hf Hf O Hf O O O O O Hf O O Hf Hf O O O Hf O O O O O Hf O O O Hf Hf O O O O Hf Hf Hf O O O O Mo Pm O O Mo Mo O Pm O O O O O O O O O O O O O Mo O O Pm Pm", "tags": "11101100101010010100111100111001100011101110011100100000011110100000011022212222111112112111122221212221221222112112221111211121112221221121212111111111111111111111111111", "positions_angstrom": [[10.572, 7.723, 11.23], [10.208, 4.74, 11.186], [9.522, 7.61, 9.994], [8.092, 8.083, 7.738], [0.215, 2.851, 9.018], [1.168, 8.828, 10.662], [3.524, 4.917, 7.764], [3.116, 3.634, 6.82], [3.175, 0.284, 10.688], [4.098, 6.416, 5.272], [4.081, 4.465, 11.935], [0.769, 2.7, 5.843], [2.031, 9.947, 11.479], [2.774, 8.664, 6.242], [2.64, 6.227, 7.405], [7.556, 1.612, 9.822], [5.498, 5.743, 5.904], [0.23, 4.316, 9.712], [1.29, 6.825, 5.316], [4.812, 10.078, 5.836], [7.562, 9.817, 11.277], [4.394, 5.276, 10.556], [0.496, 6.128, 11.526], [8.21, 0.642, 16.75], [6.309, 0.128, 6.03], [5.06, 5.32, 7.411], [5.459, 8.469, 12.352], [4.016, 6.85, 10.884], [3.488, 4.682, 9.362], [6.863, 2.955, 7.474], [2.055, 2.389, 6.799], [5.074, 1.607, 9.223], [3.818, 6.613, 13.448], [10.346, 6.828, 7.657], [1.585, 2.335, 8.357], [8.13, 5.674, 8.752], [2.869, 8.915, 12.49], [7.548, 0.96, 11.365], [5.388, 9.483, 9.966], [6.619, 6.899, 5.848], [10.424, 1.766, 11.718], [10.406, 1.713, 10.098], [6.994, 7.31, 10.578], [3.594, 10.123, 8.271], [2.75, 7.057, 6.011], [8.556, 5.09, 11.255], [5.976, 4.998, 10.244], [6.322, 1.441, 12.276], [6.418, 1.572, 5.271], [9.166, 7.465, 5.416], [8.946, 1.299, 12.152], [3.431, 10.082, 6.665], [10.021, 4.987, 5.906], [7.791, 7.989, 6.131], [2.642, 0.963, 6.301], [6.151, 4.342, 5.297], [6.517, 0.387, 7.615], [4.0, 7.749, 12.28], [1.065, 0.625, 12.161], [4.353, 0.172, 9.564], [4.535, 5.151, 13.333], [9.66, 3.036, 7.826], [7.402, 5.756, 10.241], [9.029, 7.041, 8.578], [10.364, 6.546, 6.046], [6.956, 3.012, 5.84], [6.589, 1.735, 8.501], [8.534, 3.008, 5.444], [9.867, 3.431, 6.251], [0.055, 3.394, 12.079], [6.383, 8.754, 11.022], [7.341, 9.453, 5.578], [6.274, 7.794, 24.328], [8.666, 9.543, 22.321], [3.466, 0.793, 24.276], [0.617, 0.611, 18.838], [5.945, 2.544, 22.517], [10.083, 0.79, 22.806], [6.273, 0.794, 24.329], [3.417, 9.544, 22.319], [8.43, 6.264, 17.025], [4.626, 7.851, 20.595], [8.869, 6.332, 14.63], [2.999, 2.474, 20.165], [8.787, 2.565, 20.178], [7.418, 9.543, 23.906], [7.119, 5.925, 18.59], [5.899, 2.624, 20.086], [4.832, 7.793, 22.802], [4.624, 1.085, 20.677], [8.074, 2.638, 16.876], [7.95, 3.541, 14.166], [4.462, 6.056, 18.575], [5.945, 6.043, 22.516], [3.416, 2.544, 22.319], [1.024, 0.79, 24.332], [3.416, 6.046, 22.32], [1.666, 2.307, 18.725], [8.714, 4.294, 24.28], [5.938, 7.619, 18.826], [2.17, 6.04, 23.907], [6.274, 4.294, 24.33], [0.694, 9.542, 22.519], [1.65, 9.316, 18.513], [7.419, 6.042, 23.907], [2.169, 2.541, 23.906], [9.864, 4.259, 20.595], [7.418, 2.542, 23.907], [1.024, 4.291, 24.334], [3.465, 4.293, 24.275], [6.893, 7.777, 16.885], [6.803, 9.59, 18.513], [8.666, 2.544, 22.322], [3.368, 5.921, 20.24], [7.243, 2.884, 18.588], [3.466, 7.794, 24.278], [10.082, 7.791, 22.807], [4.833, 4.294, 22.802], [9.912, 0.842, 20.628], [7.314, 4.09, 20.694], [6.167, 5.583, 13.122], [8.317, 5.843, 20.307], [0.694, 6.041, 22.52], [8.156, 9.174, 15.13], [9.697, 2.259, 18.347], [2.247, 3.533, 16.44], [0.693, 2.542, 22.522], [10.737, 7.844, 18.908], [9.586, 9.571, 18.777], [7.331, 1.059, 20.423], [1.026, 7.791, 24.331], [2.171, 9.54, 23.906], [10.082, 4.291, 22.808], [7.297, 7.785, 20.326], [8.715, 7.794, 24.281], [8.715, 0.792, 24.279], [2.057, 8.482, 15.78], [3.089, 9.252, 20.089], [4.833, 0.795, 22.804], [8.185, 9.691, 20.202], [5.944, 9.544, 22.516], [9.811, 7.772, 20.685], [8.666, 6.045, 22.322], [4.591, 4.178, 20.764], [7.146, 9.68, 16.508], [4.65, 4.257, 16.896], [4.403, 2.771, 18.684], [5.723, 10.308, 15.734], [7.521, 5.196, 14.3], [1.749, 1.98, 15.6], [4.081, 8.665, 18.132], [10.285, 8.484, 14.793], [9.144, 4.377, 16.705], [4.469, 4.067, 14.497], [1.736, 6.545, 17.792], [2.036, 7.548, 20.234], [0.479, 2.324, 14.524], [3.145, 1.329, 14.716], [6.707, 5.333, 15.865], [9.643, 6.04, 18.747], [3.959, 6.563, 16.082], [1.025, 0.738, 16.675], [2.11, 0.52, 20.319], [10.083, 8.269, 12.643], [6.223, 2.682, 16.121], [2.97, 7.626, 16.998], [2.132, 4.448, 19.96], [9.872, 7.645, 16.888], [0.623, 4.232, 18.208], [5.365, 1.769, 14.235]]}, "notes_on_the_results": {"known_limit": "Where our DFT code holds a lanthanide's 4f shell in the core, it uses pslibrary's PAW files with an added f projector. That projector was set by agreement with VASP, so a repeat in VASP isn't wholly independent. "}, "run_times": ["melt and quench of 2 cells with the learned potential PET-MAD, 64 runs (170 atoms): 2,472 to 7,018 s each on 4 vCPUs (AMD EPYC, Intel Xeon).", "r²SCAN relaxation in our DFT code, 126 runs (170 atoms): 130 to 1,284 s each on 16 vCPUs (AMD EPYC, Intel Xeon).", "HSE06 single point in our DFT code, 4 runs (170 atoms): 498 to 1,972 s each on 16 vCPUs (AMD EPYC, Intel Xeon)."]}